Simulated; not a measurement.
{"series": "Substitutes for Al, and its vacancy, at the 30° Shockley partial (As core) in AlAs", "what_changes": "the defect", "about": "These values are gathered from the members' own records, and the series may have further members that aren't given here. A pair of members is compared in the methods that have both. The methods disagree on it if two put it in opposite orders, each by more than any stated margin, and it's otherwise too close to tell if one is within that margin. Signs are counted likewise. A percentage is null where the mean size is within the margin. Agreement between methods doesn't show that they're right.", "quantities": [{"quantity": "the binding energy at the best place found, with the Fermi level at mid-gap unless a note says otherwise, in eV (positive for attraction)", "methods_and_checks": ["Plane-wave PAW DFT, on periodic arrays of dislocations 1 to 4 nm apart. r²SCAN relaxed the structures, and the other methods are single points. This kind of calculation missed its small check against measurements. In Si, r²SCAN binds neutral O 44% and neutral B 90% more strongly than measured, and neutral Au 53% more weakly, though measurements average over sites. A weaker check of sites, mostly against images of nitride alloys, passed with 9 of 10: in eight cases in GaN, AlN and diamond (four from one experiment) r²SCAN puts the solute on the observed side of the core, as its size alone would, and in GaN it picks the dislocation that gathers more Al, but not the one that gathers more Mg. Binding energies in other hosts, and the charge levels, are unchecked."], "members": [{"member": "vacancy", "note": "Its charge is −2 at the core and −2 in the perfect crystal. Its record lists doubts.", "r²SCAN": 1.28, "HSE06": 1.3, "dielectric-dependent r²SCAN hybrid": 1.33}, {"member": "Be", "note": "Its charge is −1 at the core and −1 in the perfect crystal. Its record lists doubts."}, {"member": "B"}, {"member": "C", "note": "Its charge is −1 at the core and 0 in the perfect crystal. The guest has left its site and is bonded to Al, as when it changes places with a neighbour, both at the core and in the perfect crystal. Its record lists doubts.", "r²SCAN": 0.91, "HSE06": 0.87, "dielectric-dependent r²SCAN hybrid": 0.91}, {"member": "Mg", "note": "Its charge is −1 at the core and −1 in the perfect crystal. Its record lists doubts.", "r²SCAN": 0.56, "HSE06": 0.57, "dielectric-dependent r²SCAN hybrid": 0.58}, {"member": "Si", "note": "Its charge is +1 at the core and +1 in the perfect crystal. Its record lists doubts.", "r²SCAN": 0.07, "HSE06": 0.07, "dielectric-dependent r²SCAN hybrid": 0.07}, {"member": "P", "note": "Its charge is 0 at the core and +1 in the perfect crystal. The guest has left its site and is bonded to Al, as when it changes places with a neighbour, both at the core and in the perfect crystal.", "r²SCAN": 0.9, "HSE06": 0.84, "dielectric-dependent r²SCAN hybrid": 0.88}, {"member": "Ti", "note": "Its record lists doubts.", "r²SCAN": 0.46, "HSE06": 0.4, "dielectric-dependent r²SCAN hybrid": 0.43}, {"member": "Cr", "note": "Its charge is −1 at the core and −1 in the perfect crystal. Its record lists doubts.", "r²SCAN": 1.11, "HSE06": 1.11, "dielectric-dependent r²SCAN hybrid": 1.13}, {"member": "Mn", "note": "Its charge is −1 at the core and −1 in the perfect crystal. Its record lists doubts.", "r²SCAN": 0.54, "HSE06": 0.56, "dielectric-dependent r²SCAN hybrid": 0.57}, {"member": "Fe", "note": "Its charge is −1 at the core and −1 in the perfect crystal. Its record lists doubts.", "r²SCAN": 0.64, "HSE06": 0.58, "dielectric-dependent r²SCAN hybrid": 0.62}, {"member": "Ni", "note": "Its charge is −1 at the core and −1 in the perfect crystal. Its record lists doubts.", "r²SCAN": 0.67, "HSE06": 0.66, "dielectric-dependent r²SCAN hybrid": 0.64}, {"member": "Cu", "note": "Its charge is −1 at the core and −1 in the perfect crystal. Its record lists doubts.", "r²SCAN": 0.89, "HSE06": 0.94, "dielectric-dependent r²SCAN hybrid": 0.93}, {"member": "Zn", "note": "Its charge is −1 at the core and −1 in the perfect crystal. Its record lists doubts."}, {"member": "Ga", "r²SCAN": 0.03, "HSE06": 0.03, "dielectric-dependent r²SCAN hybrid": 0.03}, {"member": "Ge", "note": "Its charge is −1 at the core and +1 in the perfect crystal. Its record lists doubts.", "r²SCAN": 0.3, "HSE06": 0.01}, {"member": "As", "note": "Its charge is 0 at the core and +1 in the perfect crystal.", "r²SCAN": 0.82, "HSE06": 0.74, "dielectric-dependent r²SCAN hybrid": 0.79}, {"member": "Cd", "note": "Its charge is −1 at the core and −1 in the perfect crystal. Its record lists doubts.", "r²SCAN": 0.56, "HSE06": 0.57, "dielectric-dependent r²SCAN hybrid": 0.58}, {"member": "In", "r²SCAN": 0.19, "HSE06": 0.19, "dielectric-dependent r²SCAN hybrid": 0.19}, {"member": "Sn", "note": "Its charge is −1 at the core and +1 in the perfect crystal. Its record lists doubts.", "HSE06": -0.01}, {"member": "Au", "note": "Its charge is −1 at the core and −1 in the perfect crystal. Its record lists doubts.", "r²SCAN": 1.15, "HSE06": 1.16, "dielectric-dependent r²SCAN hybrid": 1.18}]}]}